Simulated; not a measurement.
{"formula": "Sr3Co2O7", "space_group": "I4/mmm", "property": "electric field gradients and quadrupole couplings", "method": {"name": "r²SCAN+U (U = 2.3 eV on Co)", "program": "dft", "known_error": "In our tests on 74 crystals, none a known magnet or with a U, 83 quadrupole couplings lay typically 10% from the measured ones, but small ones can be far off, and in four salts with nearly degenerate d orbitals Fe's Mössbauer splittings were mostly 1.6 to 3 times too large."}, "notes": ["The gradients are for atoms at rest. Vzz is the tensor's principal value of largest size. A coupling is the size of eQVzz/h, for the isotope's tabulated quadrupole moment Q (Stone, IAEA, INDC(NDS)-0833, 2021). A site's number counts its element's sites in the structure's order.", "The gradients are those of the magnetic state, whose order, uneven filling of the orbitals or slight distortion can give a site a gradient or an asymmetry that the structure's symmetry forbids. Where it makes a site's atoms differ, the largest is given. An NQR line leaves out the hyperfine field of that order, which would split it.", "The remaining notes are on the crystal's structure and ground state.", "r²SCAN+U can choose the wrong magnetic order, or give one to a crystal that really has none."], "caution": "The crystal's structure or ground state is in some doubt; see the notes after the results.", "values": {"sites": {"Sr1": {"Vzz_1e21_V_per_m2": -0.44, "asymmetry": 0.0, "isotope": "87Sr", "quadrupole_coupling_size_MHz": 3.25, "highest_NQR_line_MHz": 0.542}, "Sr2": {"Vzz_1e21_V_per_m2": -3.41, "asymmetry": 0.0, "isotope": "87Sr", "quadrupole_coupling_size_MHz": 25.1, "highest_NQR_line_MHz": 4.19}, "Co": {"Vzz_1e21_V_per_m2": 14.5, "asymmetry": 0.0, "Vzz_axis": "along c (towards a neighbouring O)", "isotope": "59Co", "quadrupole_coupling_size_MHz": 147, "highest_NQR_line_MHz": 31.5}, "O1": {"Vzz_1e21_V_per_m2": 13.3, "asymmetry": 0.0, "isotope": "17O", "quadrupole_coupling_size_MHz": 8.26, "highest_NQR_line_MHz": 2.48}, "O2": {"Vzz_1e21_V_per_m2": 6.84, "asymmetry": 0.0, "isotope": "17O", "quadrupole_coupling_size_MHz": 4.23, "highest_NQR_line_MHz": 1.27}, "O3": {"Vzz_1e21_V_per_m2": 14.8, "asymmetry": 0.24, "isotope": "17O", "quadrupole_coupling_size_MHz": 9.15, "highest_NQR_line_MHz": 2.71}}}, "structure": {"cell": {"a": 3.883, "c": 19.667}, "sites": [["Sr", "2a", 0, 0, 0], ["Sr", "4e", 0, 0, 0.18], ["Co", "4e", 0, 0, 0.4031], ["O", "2b", 0, 0, 0.5], ["O", "4e", 0, 0, 0.3081], ["O", "8g", 0, 0.5, 0.0947]], "relaxed_in": "r²SCAN+U (U = 2.3 eV on Co)", "starting_structure": "a calculated one from the Alexandria database"}, "ground_state": {"method": "r²SCAN+U", "program": "dft", "energy_above_hull_meV_per_atom": 45, "magnetic_order": "ferromagnetic", "kind_of_order_is_decided_in_this_method": false}, "notes_on_the_results": {"notes": ["By Löwdin's projections, Co's d orbitals hold 6.91 electrons, and dxy + dx²−y² − (dxz + dyz)/2 − dz² is +0.57, with z along the axis of Vzz. These counts move charge from anions to cations, so they compare only between sites with like neighbours, and to about 0.03 electron. A positive imbalance makes Vzz more positive, but uneven p orbitals, which aren't counted, often outweigh it.", "At Sr1, Sr2, O1, O2 and O3, a coarser mesh of k-points may change the gradient by up to a quarter, or by 0.04 × 10²¹ V/m² where it is small.", "The remaining notes are on the crystal's structure and ground state.", "Another structure of this formula, one built by analogy in space group Ccce, lies 14 meV per atom below the crystal.", "The magnetic order is undecided, since the lowest states are too close to rank with confidence.", "The Co ions lie on a symmetry axis and, by a rough count from the net moment, may have their d level partly filled, and no run started from a Jahn–Teller distortion that alternates from ion to ion. So r²SCAN+U could have missed a gap that needs such a distortion, or an order of the orbitals or charges.", "The electrons with a U may settle in several states, and this is the lowest that a search found in this cell.", "The crystal comes out as a metal with its U, which suits insulators: a U favours moments, and an order of charges or orbitals that would open a gap can be missed."]}, "run_times": {"this_property": ["r²SCAN+U single point with electric field gradients, 2 runs (12 atoms, spin-polarised): 20 s (675 k-points) and 32 s (1,600 k-points) on 16 vCPUs (AMD EPYC).", "r²SCAN+U single point (12 atoms, 784 k-points, spin-polarised): 24 s on 16 vCPUs (AMD EPYC).", "Together these used 20 vCPU-minutes."]}}